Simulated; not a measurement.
{"formula": "Rb2AuSbBr6", "space_group": "P1", "property": "electric field gradients and quadrupole couplings", "method": {"name": "r²SCAN+rVV10", "program": "dft", "known_error": "These runs use's own PAW data, which differ from the ground state's."}, "notes": ["The gradients are for atoms at rest. Vzz is the tensor's principal value of largest size. A coupling is the size of eQVzz/h, for the isotope's tabulated quadrupole moment Q (Stone, IAEA, INDC(NDS)-0833, 2021). A site's number counts its element's sites in the structure's order.", "Spin–orbit coupling is left out, which can move the gradients at and beside Au and Sb. In our tests it moved some heavy elements' by next to nothing, and Bi's in Bi₂Se₃ by over half.", "The remaining notes are on the crystal's structure and ground state.", "In our tests on compounds of Rh, Ir, Pd, Pt or Au with oxygen or a halogen, the gap in r²SCAN+rVV10 was typically 30 to 50% narrower than HSE06's, which may itself be too wide."], "caution": "The crystal's structure or ground state is in some doubt; see the notes after the results.", "structure": {"cell": {"a": 8.109, "b": 7.955, "c": 7.69, "alpha": 120.12, "beta": 90.25, "gamma": 119.64}, "sites": [["Rb", "1a", 0, 0, 0], ["Rb", "1a", 0.4538, 0.9754, 0.4503], ["Au", "1a", 0.2172, 0.5297, 0.5511], ["Sb", "1a", 0.7499, 0.5092, 0.2204], ["Br", "1a", 0.0439, 1.0019, 0.4624], ["Br", "1a", 0.4423, 0.0314, 0.0205], ["Br", "1a", 0.5542, 0.5257, 0.9605], ["Br", "1a", 0.5537, 0.6463, 0.5526], ["Br", "1a", 0.8927, 0.4588, 0.5525], ["Br", "1a", 0.9861, 0.4295, 0.0039]], "relaxed_in": "r²SCAN+rVV10", "starting_structure": "a calculated one from the Alexandria database"}, "values": {"sites": {"Rb1": {"Vzz_1e21_V_per_m2": -1.08, "asymmetry": 0.41, "isotope": "87Rb", "quadrupole_coupling_size_MHz": 3.5, "highest_NQR_line_MHz": 1.8}, "Rb2": {"Vzz_1e21_V_per_m2": 1.73, "asymmetry": 0.27, "isotope": "87Rb", "quadrupole_coupling_size_MHz": 5.57, "highest_NQR_line_MHz": 2.82}, "Au": {"Vzz_1e21_V_per_m2": -35.5, "asymmetry": 0.25, "Vzz_axis": "towards a neighbouring Br", "isotope": "197Au", "quadrupole_coupling_size_MHz": 469, "highest_NQR_line_MHz": 237}, "Sb": {"Vzz_1e21_V_per_m2": 3.63, "asymmetry": 0.4, "isotope": "121Sb", "quadrupole_coupling_size_MHz": 47.6, "highest_NQR_line_MHz": 13.9}, "Br1": {"Vzz_1e21_V_per_m2": 22.9, "asymmetry": 0.16, "isotope": "79Br", "quadrupole_coupling_size_MHz": 171, "highest_NQR_line_MHz": 86.0}, "Br2": {"Vzz_1e21_V_per_m2": 24.2, "asymmetry": 0.09, "isotope": "79Br", "quadrupole_coupling_size_MHz": 181, "highest_NQR_line_MHz": 90.4}, "Br3": {"Vzz_1e21_V_per_m2": 33.7, "asymmetry": 0.11, "isotope": "79Br", "quadrupole_coupling_size_MHz": 251, "highest_NQR_line_MHz": 126}, "Br4": {"Vzz_1e21_V_per_m2": 36.1, "asymmetry": 0.29, "isotope": "79Br", "quadrupole_coupling_size_MHz": 270, "highest_NQR_line_MHz": 137}, "Br5": {"Vzz_1e21_V_per_m2": 31.4, "asymmetry": 0.39, "isotope": "79Br", "quadrupole_coupling_size_MHz": 235, "highest_NQR_line_MHz": 120}, "Br6": {"Vzz_1e21_V_per_m2": 33.9, "asymmetry": 0.04, "isotope": "79Br", "quadrupole_coupling_size_MHz": 253, "highest_NQR_line_MHz": 127}}}, "ground_state": {"method": "r²SCAN+rVV10", "program": "dft", "energy_above_hull_meV_per_atom": 62, "magnetic_order": "none"}, "notes_on_the_results": {"notes": ["By Löwdin's projections in the DFT code, Au's d orbitals hold 9.75 electrons, and dxy + dx²−y² − (dxz + dyz)/2 − dz² is +0.21, with z along the axis of Vzz. These counts move charge from anions to cations, so they compare only between sites with like neighbours, and to about 0.03 electron. A positive imbalance makes Vzz more positive, but uneven p orbitals, which aren't counted, often outweigh it.", "The gradient at Au is less sure than the known error says. Those of linear gold(I) were 11 to 38% too small, and those of square-planar gold(III) up to 1.9 mm/s off, most of all where the measured one is near zero.", "The remaining notes are on the crystal's structure and ground state.", "The crystal's relaxation moved far from the starting structure."]}, "run_times": {"this_property": ["r²SCAN+rVV10 single point with electric field gradients (10 atoms, 5×5×5 k-mesh): 59 s on 4 vCPUs (Intel Xeon).", "r²SCAN+rVV10 single point (10 atoms, 5×5×5 k-mesh): 28 s on 16 vCPUs (Intel Xeon).", "Together these used 11 vCPU-minutes."]}}